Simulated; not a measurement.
{"formula": "V5Mo4Fe", "space_group": "P4/mmm", "property": "altermagnetism and spin splitting", "method": {"name": "r²SCAN", "program": "dft", "known_error": "Its classing of a given order agreed with a second analysis for all 137 antiferromagnets in our tests, so it is as sure as the calculated order and structure."}, "notes": ["The remaining notes are on the crystal's structure and ground state.", "r²SCAN puts the magnetic metals Cr, Fe and Co too low in energy beside many of their compounds, so one that has been made can seem unstable, most of all where that element is among its competing phases.", "r²SCAN can give a metal moments that are too large, or that the real one lacks, and can choose the wrong order."], "caution": "The crystal's structure or ground state is in some doubt; see the notes after the results.", "structure": {"cell": {"a": 3.045, "c": 15.102}, "sites": [["V", "1a", 0, 0, 0], ["V", "2g", 0, 0, 0.2034], ["V", "2g", 0, 0, 0.4042], ["Mo", "2h", 0.5, 0.5, 0.1014], ["Mo", "2h", 0.5, 0.5, 0.3048], ["Fe", "1d", 0.5, 0.5, 0.5]], "relaxed_in": "r²SCAN", "starting_structure": "a calculated one from the Alexandria database"}, "values": {"is_altermagnet": false, "largest_spin_moment_within_a_sphere_μB": 2.46}, "ground_state": {"method": "r²SCAN", "program": "dft", "energy_above_hull_meV_per_atom": 17, "magnetic_order": "antiferromagnetic", "kind_of_order_is_decided_in_this_method": false}, "notes_on_the_results": {"notes": ["In the calculated order, spins are opposed in all of the Fe–V3 pairs at 2.59 Å and in none of the V3–V3 pairs at 2.89 Å. An element's sites are numbered as they come in the structure. The real crystal's pattern can be another.", "It isn't an altermagnet, since a translation takes one spin's atoms to the other's, which makes the two spins' bands the same at every k-point. None of the orders that were searched is one.", "The remaining notes are on the crystal's structure and ground state.", "The magnetic order is undecided, since the lowest states are too close to rank with confidence."]}}